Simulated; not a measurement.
{"formula": "BaRhAl4", "space_group": "Pmma", "property": "plasma frequency and Fermi velocity", "method": {"name": "r²SCAN", "program": "The DFT code and BoltzTraP2 26.3.1", "known_error": "In our tests on 28 metals, its plasma frequencies missed the measured ones by 13% in the median and were mostly too high, most of all in the magnets Fe and FeSn, at 1.7 and 2.6 times the measured."}, "notes": ["BoltzTraP2 interpolated the bands from 366 irreducible k-points. The sums over the Fermi surface are at 300 K, without spin–orbit coupling. The plasma frequency is Drude's, unscreened. All electrons are taken to have one mean free path λ, which isn't calculated. Correlations that make electrons heavier are left out."], "structure": {"cell": {"a": 7.948, "b": 4.148, "c": 7.856}, "sites": [["Ba", "2e", 0.25, 0, 0.4061], ["Rh", "2e", 0.25, 0, 0.8374], ["Al", "2a", 0, 0, 0], ["Al", "2f", 0.25, 0.5, 0.0577], ["Al", "4j", 0.0707, 0.5, 0.757]], "relaxed_in": "r²SCAN", "starting_structure": "a calculated one from the Alexandria database"}, "values": {"plasma_frequency_eV": 3.43, "rms_fermi_velocity_1e5_m_per_s": 5.54, "resistivity_times_mean_free_path_1e-16_ohm_m2": 24.4, "lowest_plasma_frequency_eV": 2.93, "highest_plasma_frequency_eV": 4.05, "resistivity_times_mean_free_path_along_best_axis_1e-16_ohm_m2": 18.8, "resistivity_times_mean_free_path_along_worst_axis_1e-16_ohm_m2": 29.2}, "ground_state": {"method": "r²SCAN", "program": "dft", "energy_above_hull_meV_per_atom": 14, "magnetic_order": "none"}, "notes_on_the_results": {"notes": ["The plasma frequency is 4.05 eV along b, 3.20 along a and 2.93 along c, with a root mean square of 3.43. On their own k-mesh, these sums have 0.32 states per eV and atom at the Fermi level.", "The resistivity times λ is 18.8 × 10⁻¹⁶ Ω m² along b, 28.3 along a and 29.2 along c, with a harmonic mean of 24.4."]}, "run_times": {"this_property": ["r²SCAN single point with band energies, 5 runs (12 atoms, 192 k-points): from 11 s (bands at 63 k-points) to 26 s (bands at 366 k-points) on 16 vCPUs (AMD EPYC), summing to 93 s.", "BoltzTraP2, band interpolation and Boltzmann transport, 3 runs (12 atoms): from 3 s (5 bands, 63 irreducible k-points) to 5 s (6 bands, 366 irreducible k-points) on 4 vCPUs (AMD EPYC), summing to 13 s.", "Together these used 26 vCPU-minutes."]}}